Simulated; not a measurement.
{"subject": "Diffusion of Ta along the coincidence interface of Ru(0001) with TiN(001)", "series": ["Solutes and the host's own atoms diffusing along the coincidence interface of Ru(0001) with TiN(001), in which the moving element changes", "Diffusion of Ta along interfaces of Ru (hcp), in which the liner or cap changes"], "method": "Plane-wave PAW r²SCAN, at a cutoff of 510 eV, with no spin–orbit coupling, zero-point energy, tunnelling or entropy. The periodic cell has 184 sites and one defect, 9.8 Å from its images. Its size is fixed, as are the atoms at its second interface, 12.9 Å away through the Ru and 8.6 Å on the other side. The perfect crystal's cell has 96 sites, and meshes that are about as dense. A learned potential proposed the defect's forms and the hops between them, some of several atoms at once, from 4.5 Å into the Ru, where heights are negative, to 1.0 Å beyond the interface. The guest wasn't tried on the sites of the TiN or inside that, where it may lie lower. An optimiser of ours then relaxed on r²SCAN's forces the forms that might be lowest, and the forms and saddles of the lowest routes, aiming at 0.03 eV/Å, on 4 k-points and with a Gaussian smearing of 0.25 eV. Those runs had no spin. It passed by those of the host's hops that the potential, corrected by the case's DFT results, put about 0.3 eV or more under their route's top. For some lesser hop it found only a path that stays under the route's top, and no saddle. Hops in which atoms pass from site to site in a ring round the cell were left out. Each relaxed hop was traced from end to end, in steps that move no atom by more than about 1 Å, so a short one may have no points but its ends and its top. No frequencies were calculated. Each energy is a single point on 26 k-points, with a search for lower electronic states, extrapolated from a smearing of 0.15 eV. There the program solves a few k-points and interpolates to the rest, and the search's trials take a coarser mesh. The other methods are such single points on r²SCAN's deciding structures, on 26 k-points, scaled to their own volume of Ru: PBEsol (480 eV, lengths × 0.9954) and RPBE (480 eV, lengths × 1.0116). Lengths, charges and moments are r²SCAN's. A route is a chain of hops that carries Ta on without end, at least partly along the named direction, and its migration barrier is its highest point over that defect's lowest form. A guest and its vacancy or extra atom travel together, within about half the cell's width, so routes on which they part are left out. Each activation energy counts from the lowest state in its own cell, so where the interface binds the mover it can have a higher one than the crystal and still carry more. An activation energy adds the cost of forming that defect from the lowest state of Ta in the same cell, with the host's atoms taken from or given to the perfect crystal.", "known_errors": "In random cases without a gap, a second search, twice as hard and on another potential, changed the easiest direction's value by 0.03 eV on average (2% of the mean value), and by over 0.1 eV in 4 of 32, and the other direction's by 0.02 eV on average (1% of the mean value), and by over 0.1 eV in 3 of 32. In tests, mostly of metals' grain boundaries, a new search in a cell of about twice the area changed the easiest direction's value by 0.15 eV on average (8% of the mean value), and by over 0.1 eV in 7 of 12, and the other direction's by 0.13 eV on average (6% of the mean value), and by over 0.1 eV in 3 of 11. One ordered boundary or interface at 0 K isn't a real one, which is more disordered and has many routes.", "lab_check": "This sort missed its lab check, of activation energies along wires' interfaces. Differences between liners or caps were off by 0.39 eV, or 128% of their measured size. Real liners and caps are often amorphous, and ours are crystals.", "clean_interface": {"method": "r²SCAN", "surface_cells_of_wire_and_partner": [16, 11], "angle_between_their_shortest_lattice_vectors_deg": 4.3, "wire_strain_percent": 0, "partner_principal_strains_percent": [3.1, -0.2], "wire_thickness_A": 12.9, "partner_thickness_A": 8.6, "wire_atoms_in_a_full_layer": 16, "wire_atoms_added_at_the_interface": 0, "wires_outer_layers": [{"atoms": 16, "spacing_from_the_partners_first_layer_A": 2.24}], "pairs_across_the_interface": {"Ru-N": {"shortest_A": 2.16, "within_2.6_A": {"pairs_per_nm2": 9.9, "mean_A": 2.26}}, "Ru-Ti": {"shortest_A": 2.44, "within_3.67_A": {"pairs_per_nm2": 48.4, "mean_A": 3.01}}}, "work_of_separation_J_m2": 2.11, "work_of_parting_one_layer_within_the_wire_J_m2": 4.99, "found_by": "learned potentials' searches over translations and the number of the wire's atoms, with the lowest forms relaxed in r²SCAN. The orientation and termination were chosen, and the interface was kept sharp."}, "in_the_perfect_crystal": [{"defect": "Ta on a site", "searched": {"PET-MAD": {"starts": 5, "forms": 1}, "r²SCAN": {"forms": 1}}, "forms": [{"form": "A", "Ta": {"neighbours_A": {"Ru": [2.68, 2.68, 2.68, 2.68, 2.68, 2.68, 2.74, 2.74, 2.74, 2.74, 2.74, 2.74]}, "next_atom_beyond_those_A": 3.78, "Voronoi_volume_A3": 14.0, "from_the_nearest_Ru_site_A": 0.0, "Bader_charge_e": 1.4}, "over_the_lowest_form_eV": {"r²SCAN": 0.0}}], "lowest_form_over_the_lowest_state_of_Ta_here_eV": {"r²SCAN": 0.0, "PBEsol": 0.0, "RPBE": 0.0}}, {"defect": "Ta in place of Ru, with one Ru vacancy", "searched": {"PET-MAD": {"starts": 40, "forms": 14, "paths": 50}, "r²SCAN": {"forms": 7, "paths": 3, "further_tops_looked_at": 2}}, "forms": [{"form": "A", "Ta": {"neighbours_A": {"Ru": [2.63, 2.63, 2.66, 2.66, 2.73, 2.74, 2.74, 2.75, 2.75, 2.79, 2.79]}, "next_atom_beyond_those_A": 3.68, "Voronoi_volume_A3": 15.4, "from_the_nearest_Ru_site_A": 0.13, "Bader_charge_e": 1.39}, "emptiest_Ru_site_before_it_was_emptied": {"neighbours_A": {"Ru": [2.64, 2.64, 2.64, 2.64, 2.64, 2.64, 2.7, 2.7, 2.7, 2.7, 2.7, 2.7]}, "next_atom_beyond_those_A": 3.78, "Voronoi_volume_A3": 13.5}, "nearest_atom_to_that_site_now_A": 2.51, "Ta_to_that_A": 2.51, "over_the_lowest_form_eV": {"r²SCAN": 0.0}}, {"form": "B", "Ta": {"neighbours_A": {"Ru": [2.67, 2.67, 2.68, 2.69, 2.69, 2.71, 2.71, 2.73, 2.73, 2.74, 2.75, 2.75]}, "next_atom_beyond_those_A": 3.75, "Voronoi_volume_A3": 14.1, "from_the_nearest_Ru_site_A": 0.03, "Bader_charge_e": 1.41}, "emptiest_Ru_site_before_it_was_emptied": {"neighbours_A": {"Ru": [2.64, 2.64, 2.64, 2.64, 2.64, 2.64, 2.7, 2.7, 2.7, 2.7, 2.7, 2.7]}, "next_atom_beyond_those_A": 3.78, "Voronoi_volume_A3": 13.5}, "nearest_atom_to_that_site_now_A": 2.56, "Ta_to_that_A": 5.02, "over_the_lowest_form_eV": {"r²SCAN": 0.03}}, {"form": "C", "Ta": {"neighbours_A": {"Ru": [2.64, 2.64, 2.67, 2.68, 2.68, 2.71, 2.72, 2.72, 2.77, 2.79, 2.86]}, "next_atom_beyond_those_A": 3.66, "Voronoi_volume_A3": 15.4, "from_the_nearest_Ru_site_A": 0.12, "Bader_charge_e": 1.38}, "emptiest_Ru_site_before_it_was_emptied": {"neighbours_A": {"Ru": [2.64, 2.64, 2.64, 2.64, 2.64, 2.64, 2.7, 2.7, 2.7, 2.7, 2.7, 2.7]}, "next_atom_beyond_those_A": 3.78, "Voronoi_volume_A3": 13.5}, "nearest_atom_to_that_site_now_A": 2.59, "Ta_to_that_A": 2.59, "over_the_lowest_form_eV": {"r²SCAN": 0.07}}, {"form": "D", "Ta": {"neighbours_A": {"Ru": [2.67, 2.67, 2.67, 2.67, 2.68, 2.68, 2.73, 2.73, 2.74, 2.74, 2.76, 2.76]}, "next_atom_beyond_those_A": 3.77, "Voronoi_volume_A3": 14.0, "from_the_nearest_Ru_site_A": 0.0, "Bader_charge_e": 1.42}, "emptiest_Ru_site_before_it_was_emptied": {"neighbours_A": {"Ru": [2.64, 2.64, 2.64, 2.64, 2.64, 2.64, 2.7, 2.7, 2.7, 2.7, 2.7, 2.7]}, "next_atom_beyond_those_A": 3.78, "Voronoi_volume_A3": 13.5}, "nearest_atom_to_that_site_now_A": 2.61, "Ta_to_that_A": 5.41, "over_the_lowest_form_eV": {"r²SCAN": 0.09}}, {"form": "E", "Ta": {"neighbours_A": {"Ru": [2.67, 2.67, 2.68, 2.68, 2.68, 2.68, 2.73, 2.73, 2.74, 2.74, 2.75, 2.75]}, "next_atom_beyond_those_A": 3.77, "Voronoi_volume_A3": 14.0, "from_the_nearest_Ru_site_A": 0.0, "Bader_charge_e": 1.4}, "emptiest_Ru_site_before_it_was_emptied": {"neighbours_A": {"Ru": [2.64, 2.64, 2.64, 2.64, 2.64, 2.64, 2.7, 2.7, 2.7, 2.7, 2.7, 2.7]}, "next_atom_beyond_those_A": 3.78, "Voronoi_volume_A3": 13.5}, "nearest_atom_to_that_site_now_A": 2.61, "Ta_to_that_A": 4.68, "over_the_lowest_form_eV": {"r²SCAN": 0.14}}], "lowest_form_over_the_lowest_state_of_Ta_here_eV": {"r²SCAN": 2.72, "PBEsol": 2.93, "RPBE": 2.57}, "main_hops": [{"hop": 1, "between_forms": ["C", "C"], "atoms_that_move_A": [["Ta", 2.47]], "Ta_at_the_top": {"neighbours_A": {"Ru": [2.44, 2.48, 2.48, 2.52, 2.89, 2.89, 2.89, 2.89]}, "next_atom_beyond_those_A": 3.5, "Voronoi_volume_A3": 17.3, "Bader_charge_e": 1.38}, "top_over_its_two_ends_eV": {"r²SCAN": [1.54, 1.54]}, "top_over_the_lowest_form_eV": {"r²SCAN": 1.62}}, {"hop": 2, "between_forms": ["one that isn't listed", "C"], "atoms_that_move_A": [["Ru", 2.66]], "Ru_at_the_top": {"neighbours_A": {"Ru": [2.4, 2.45, 2.45, 2.54, 2.8, 2.8, 2.86, 2.86]}, "next_atom_beyond_those_A": 3.42, "Voronoi_volume_A3": 16.8, "Bader_charge_e": 0.07}, "top_over_the_lowest_form_eV": {"r²SCAN": 2.32}}, {"hop": 3, "between_forms": ["E", "C"], "atoms_that_move_A": [["Ru", 2.64]], "Ru_at_the_top": {"neighbours_A": {"Ru": [2.39, 2.44, 2.44, 2.55, 2.81, 2.81, 2.82, 2.82]}, "next_atom_beyond_those_A": 3.47, "Voronoi_volume_A3": 16.8, "Bader_charge_e": 0.07}, "top_over_its_two_ends_eV": {"r²SCAN": [2.23, 2.3]}, "top_over_the_lowest_form_eV": {"r²SCAN": 2.37}}], "lowest_route_in_any_direction": {"hops_in_a_repeat": 6, "repeat_A": 2.7, "highest_hop": 3, "migration_barrier_eV": {"r²SCAN": 2.37, "PBEsol": 2.44, "RPBE": 2.18}}}, {"defect": "Ta as an interstitial, or on a site beside an interstitial Ru atom", "not_calculated": "The learned potential put this defect's forms, and any routes that it found, over 1 eV above another's."}], "at_the_interface": [{"defect": "Ta on a site", "searched": {"PET-MAD": {"starts": 48, "forms": 32}, "r²SCAN": {"forms": 6}}, "forms": [{"form": "A", "Ta": {"height_A": -1.01, "neighbours_A": {"N": [2.15]}, "next_atom_beyond_those_A": 2.68, "Voronoi_volume_A3": 14.2, "from_the_nearest_Ru_site_A": 0.08, "Bader_charge_e": 1.43}, "over_the_lowest_form_eV": {"r²SCAN": 0.0}}, {"form": "B", "Ta": {"height_A": -1.03, "neighbours_A": {"N": [2.2], "Ru": [2.62, 2.68, 2.7, 2.7, 2.77, 2.8, 2.8, 2.84, 2.95], "Ti": [2.88]}, "next_atom_beyond_those_A": 3.02, "Voronoi_volume_A3": 14.2, "from_the_nearest_Ru_site_A": 0.11, "Bader_charge_e": 1.41}, "over_the_lowest_form_eV": {"r²SCAN": 0.05}}, {"form": "C", "Ta": {"height_A": -0.98, "neighbours_A": {"N": [2.14]}, "next_atom_beyond_those_A": 2.66, "Voronoi_volume_A3": 14.0, "from_the_nearest_Ru_site_A": 0.11, "Bader_charge_e": 1.44}, "over_the_lowest_form_eV": {"r²SCAN": 0.08}}], "lowest_form_over_the_lowest_state_of_Ta_here_eV": {"r²SCAN": 0.0, "PBEsol": 0.0, "RPBE": 0.0}}, {"defect": "Ta in place of Ru, with one Ru vacancy", "searched": {"PET-MAD": {"starts": 320, "forms": 323, "paths": 661}, "r²SCAN": {"forms": 61, "paths": 30, "further_tops_looked_at": 36}}, "forms": [{"form": "A", "Ta": {"height_A": -1.04, "neighbours_A": {"N": [2.15]}, "next_atom_beyond_those_A": 2.64, "Voronoi_volume_A3": 15.0, "from_the_nearest_Ru_site_A": 0.13, "Bader_charge_e": 1.37}, "emptiest_Ru_site_before_it_was_emptied": {"height_A": -1.39, "neighbours_A": {"Ti": [2.45], "Ru": [2.51, 2.51, 2.52, 2.62, 2.63, 2.64, 2.67, 2.69, 2.71]}, "next_atom_beyond_those_A": 3.15, "Voronoi_volume_A3": 13.2}, "nearest_atom_to_that_site_now_A": 2.36, "Ta_to_that_A": 2.64, "over_the_lowest_form_eV": {"r²SCAN": 0.0}}, {"form": "B", "Ta": {"height_A": -3.07, "neighbours_A": {"Ru": [2.65, 2.65, 2.67, 2.71, 2.74, 2.75, 2.76, 2.76, 2.78, 2.78, 2.8]}, "next_atom_beyond_those_A": 3.52, "Voronoi_volume_A3": 15.7, "from_the_nearest_Ru_site_A": 0.25, "Bader_charge_e": 1.42}, "emptiest_Ru_site_before_it_was_emptied": {"height_A": -1.39, "neighbours_A": {"Ti": [2.44], "Ru": [2.49, 2.53, 2.53, 2.59, 2.63, 2.64, 2.67, 2.72, 2.72]}, "next_atom_beyond_those_A": 3.18, "Voronoi_volume_A3": 13.2}, "nearest_atom_to_that_site_now_A": 2.26, "Ta_to_that_A": 2.26, "over_the_lowest_form_eV": {"r²SCAN": 0.03}}, {"form": "C", "Ta": {"height_A": -1.06, "neighbours_A": {"N": [2.16], "Ru": [2.59, 2.64, 2.7, 2.7, 2.71, 2.8, 2.83], "Ti": [2.88]}, "next_atom_beyond_those_A": 2.99, "Voronoi_volume_A3": 15.0, "from_the_nearest_Ru_site_A": 0.23, "Bader_charge_e": 1.38}, "emptiest_Ru_site_before_it_was_emptied": {"height_A": -1.39, "neighbours_A": {"Ti": [2.45], "Ru": [2.51, 2.51, 2.52, 2.62, 2.63, 2.64, 2.67, 2.69, 2.71]}, "next_atom_beyond_those_A": 3.15, "Voronoi_volume_A3": 13.2}, "nearest_atom_to_that_site_now_A": 2.38, "Ta_to_that_A": 2.4, "over_the_lowest_form_eV": {"r²SCAN": 0.04}}, {"form": "D", "Ta": {"height_A": -1.01, "neighbours_A": {"N": [2.18], "Ru": [2.57, 2.63, 2.67, 2.72, 2.73, 2.88, 2.92, 2.93], "Ti": [2.9]}, "next_atom_beyond_those_A": 3.02, "Voronoi_volume_A3": 14.4, "from_the_nearest_Ru_site_A": 0.22, "Bader_charge_e": 1.42}, "emptiest_Ru_site_before_it_was_emptied": {"height_A": -1.14, "neighbours_A": {"Ru": [2.55, 2.56, 2.62, 2.62, 2.63, 2.68, 2.78, 2.83, 2.9], "N": [2.68, 2.92], "Ti": [2.68, 2.77]}, "next_atom_beyond_those_A": 3.69, "Voronoi_volume_A3": 13.6}, "nearest_atom_to_that_site_now_A": 2.41, "Ta_to_that_A": 5.03, "over_the_lowest_form_eV": {"r²SCAN": 0.28}}, {"form": "E", "Ta": {"height_A": -1.02, "neighbours_A": {"N": [2.16]}, "next_atom_beyond_those_A": 2.63, "Voronoi_volume_A3": 14.1, "from_the_nearest_Ru_site_A": 0.16, "Bader_charge_e": 1.41}, "emptiest_Ru_site_before_it_was_emptied": {"height_A": -3.32, "neighbours_A": {"Ru": [2.51, 2.56, 2.57, 2.62, 2.64, 2.68, 2.68, 2.7, 2.71, 2.73, 2.76, 2.77]}, "next_atom_beyond_those_A": 3.71, "Voronoi_volume_A3": 13.3}, "nearest_atom_to_that_site_now_A": 2.11, "Ta_to_that_A": 4.05, "over_the_lowest_form_eV": {"r²SCAN": 1.2}}, {"form": "F", "Ta": {"height_A": -3.07, "neighbours_A": {"Ru": [2.62, 2.66, 2.69, 2.71, 2.71, 2.75, 2.76, 2.76, 2.78, 2.8, 2.81]}, "next_atom_beyond_those_A": 3.4, "Voronoi_volume_A3": 15.7, "from_the_nearest_Ru_site_A": 0.13, "Bader_charge_e": 1.41}, "emptiest_Ru_site_before_it_was_emptied": {"height_A": -1.02, "neighbours_A": {"N": [2.21], "Ru": [2.59, 2.62, 2.71, 2.71, 2.74, 2.74, 2.75, 2.77, 2.9], "Ti": [2.69, 2.83]}, "next_atom_beyond_those_A": 3.18, "Voronoi_volume_A3": 13.5}, "nearest_atom_to_that_site_now_A": 2.32, "Ta_to_that_A": 2.59, "over_the_lowest_form_eV": {"r²SCAN": 1.34}}, {"form": "G", "Ta": {"height_A": -1.01, "neighbours_A": {"N": [2.16]}, "next_atom_beyond_those_A": 2.63, "Voronoi_volume_A3": 15.1, "from_the_nearest_Ru_site_A": 0.09, "Bader_charge_e": 1.42}, "emptiest_Ru_site_before_it_was_emptied": {"height_A": -3.2, "neighbours_A": {"Ru": [2.66, 2.68, 2.68, 2.68, 2.69, 2.69, 2.69, 2.69, 2.69, 2.71, 2.71, 2.72]}, "next_atom_beyond_those_A": 3.59, "Voronoi_volume_A3": 13.8}, "nearest_atom_to_that_site_now_A": 2.53, "Ta_to_that_A": 2.7, "over_the_lowest_form_eV": {"r²SCAN": 2.14}}], "lowest_form_over_the_lowest_state_of_Ta_here_eV": {"r²SCAN": 0.63, "PBEsol": 0.68, "RPBE": 0.59}, "main_hops": [{"hop": 1, "between_forms": ["F", "G"], "atoms_that_move_A": [["Ta", 2.57]], "Ta_at_the_top": {"height_A": -1.9, "neighbours_A": {"Ru": [2.48, 2.49, 2.51, 2.64, 2.73, 2.98, 3.09]}, "next_atom_beyond_those_A": 3.13, "Voronoi_volume_A3": 17.6, "Bader_charge_e": 1.35}, "top_over_its_two_ends_eV": {"r²SCAN": [1.56, 0.76]}, "top_over_the_lowest_form_eV": {"r²SCAN": 2.9}}, {"hop": 2, "between_forms": ["one that isn't listed", "one that isn't listed"], "atoms_that_move_A": [["Ru", 2.48]], "Ru_at_the_top": {"height_A": -1.91, "neighbours_A": {"Ru": [2.5, 2.52, 2.54, 2.72, 2.75], "Ta": [2.6]}, "next_atom_beyond_those_A": 3.05, "Voronoi_volume_A3": 17.6, "Bader_charge_e": -0.19}, "top_over_the_lowest_form_eV": {"r²SCAN": 2.92}}, {"hop": 3, "between_forms": ["D", "E"], "atoms_that_move_A": [["Ru", 2.64], ["Ru", 2.63]], "Ru_at_the_top": {"height_A": -3.13, "neighbours_A": {"Ru": [2.44, 2.47, 2.49, 2.49, 2.5, 2.62]}, "next_atom_beyond_those_A": 2.95, "Voronoi_volume_A3": 15.3, "Bader_charge_e": 0.04}, "top_over_its_two_ends_eV": {"r²SCAN": [2.67, 1.76]}, "top_over_the_lowest_form_eV": {"r²SCAN": 2.95}}], "lowest_route_along_[2-1-10]": {"hops_in_a_repeat": 45, "repeat_A": {"[2-1-10]": 8.11, "[01-10]": 9.37}, "highest_hop": 3, "migration_barrier_eV": {"r²SCAN": 2.95, "PBEsol": 3.38, "RPBE": 2.81}}, "lowest_route_along_[01-10]": {"hops_in_a_repeat": 45, "repeat_A": {"[2-1-10]": 8.11, "[01-10]": 9.37}, "highest_hop": 3, "migration_barrier_eV": {"r²SCAN": 2.95, "PBEsol": 3.38, "RPBE": 2.81}}}, {"defect": "Ta as an interstitial, or on a site beside an interstitial Ru atom", "not_calculated": "The learned potential put this defect's forms, and any routes that it found, over 1 eV above another's."}], "result": {"in the perfect crystal": {"carried_in_r²SCAN_by": "Ta in place of Ru, with one Ru vacancy", "activation_energy_eV": {"r²SCAN": 5.1, "PBEsol": 5.36, "RPBE": 4.75}}, "along [2-1-10]": {"carried_in_r²SCAN_by": "Ta in place of Ru, with one Ru vacancy", "activation_energy_eV": {"r²SCAN": 3.58, "PBEsol": 4.06, "RPBE": 3.39}}, "along [01-10]": {"carried_in_r²SCAN_by": "Ta in place of Ru, with one Ru vacancy", "activation_energy_eV": {"r²SCAN": 3.58, "PBEsol": 4.06, "RPBE": 3.39}}, "segregation_energy_eV_negative_if_bound": {"r²SCAN": -0.63, "PBEsol": -0.74, "RPBE": -0.65}, "easiest_top_over_the_lowest_state_in_the_perfect_crystal_eV": {"r²SCAN": 2.95, "PBEsol": 3.32, "RPBE": 2.75}, "easiest_direction_less_the_perfect_crystal_eV": {"r²SCAN": -1.51, "PBEsol": -1.3, "RPBE": -1.35}, "agreement": "The methods agree on the sign. In r²SCAN, PBEsol and RPBE the activation energy is lower along the interface. They span 0.21 eV, or 14% of the largest.", "with_the_segregation_energy_counted": {"about": "That difference plus the segregation energy is the change in the activation energy of the flux of Ta, while it's dilute and in equilibrium with the perfect crystal. A strongly bound one soon fills its sites, and then gains less.", "easiest_direction_less_the_perfect_crystal_eV": {"r²SCAN": -2.14, "PBEsol": -2.04, "RPBE": -2.0}, "agreement": "The methods agree on the sign. In r²SCAN, PBEsol and RPBE that flux has a lower activation energy along the interface. They span 0.14 eV, or 7% of the largest."}, "log10_rates": {"about": "The common logarithm of (kT/h) exp(−E/kT), per second, with that activation energy as E. The prefactor is assumed, and entropies and correlation are left out, so it may be off by a few powers of ten.", "at_100_C": {"easiest direction": {"r²SCAN": -35.5, "PBEsol": -41.9, "RPBE": -32.9, "spread": 9.0}, "perfect crystal": {"r²SCAN": -56.0, "PBEsol": -59.5, "RPBE": -51.3, "spread": 8.2}}, "at_400_C": {"easiest direction": {"r²SCAN": -13.7, "PBEsol": -17.2, "RPBE": -12.2, "spread": 5.0}, "perfect crystal": {"r²SCAN": -25.0, "PBEsol": -27.0, "RPBE": -22.4, "spread": 4.6}}}}, "structures": {"of": "Ta in place of Ru, with one Ru vacancy, at the interface, relaxed in r²SCAN", "cell_A": [[-2.7043, 9.368, 0.0], [-10.8172, 0.0, 0.0], [-0.429, -0.5017, 21.4518]], "interface_at_z_A": 10.73, "symbols": "Ti N Ti N Ti N Ti N Ti N Ti N Ti N Ti N Ti N Ti N Ti N Ru Ru Ru Ru Ru Ru Ru Ru Ru Ru Ru Ru Ru Ru Ru Ru Ti N Ti N Ti N Ti N Ti N Ti N Ti N Ti N Ti N Ti N Ti N Ti N Ti N Ti N Ti N Ti N Ti N Ti N Ti N Ti N Ti N Ti N Ti N Ti N Ti N Ti N Ti N Ti N Ti N Ti N Ti N Ti N Ti N Ru Ru Ru Ru Ru Ru Ru Ru Ru Ru Ru Ru Ru Ru Ru Ru Ru Ru Ru Ru Ru Ru Ru Ru Ru Ru Ru Ru Ru Ru Ru Ru Ru Ru Ru Ru Ru Ru Ru Ru Ru Ru Ru Ru Ru Ru Ru Ru Ru Ru Ru Ru Ru Ru Ru Ru Ru Ru Ru Ru Ru Ru Ru Ru Ru Ru Ru Ru Ru Ru Ru Ru Ru Ru Ru Ru Ru Ru Ta", "lowest_form_A": [[7.96, -3.87, 18.14], [10.02, -4.31, 18.15], [10.36, -2.06, 18.19], [1.72, -2.54, 18.2], [9.64, -6.42, 18.14], [11.72, -6.84, 18.18], [1.25, -4.62, 18.24], [3.47, -5.07, 18.18], [3.83, -2.99, 18.15], [5.86, -3.33, 18.13], [11.35, -8.9, 18.15], [2.63, -9.38, 18.21], [3.11, -7.28, 18.24], [5.17, -7.6, 18.15], [5.55, -5.48, 18.12], [7.59, -5.95, 18.1], [2.13, -0.48, 18.2], [4.16, -0.77, 18.13], [7.23, -8.03, 18.11], [9.32, -8.57, 18.14], [6.25, -1.27, 18.12], [8.32, -1.77, 18.13], [4.21, -9.48, 20.6], [2.86, -7.13, 20.67], [1.54, -4.8, 20.66], [0.24, -2.45, 20.57], [6.92, -9.58, 20.25], [5.55, -7.2, 20.24], [4.14, -4.85, 20.28], [2.8, -2.48, 20.44], [9.62, -9.33, 20.28], [8.22, -7.12, 20.42], [6.9, -4.86, 20.42], [5.57, -2.59, 20.28], [12.5, -9.46, 20.39], [11.12, -7.08, 20.3], [9.69, -4.71, 20.25], [8.29, -2.31, 20.24], [1.69, -2.57, 11.9], [3.75, -3.0, 11.85], [4.1, -0.74, 11.79], [6.29, -1.2, 11.8], [3.39, -5.12, 11.88], [5.47, -5.53, 11.78], [5.82, -3.26, 11.76], [8.0, -3.77, 11.81], [8.37, -1.69, 11.86], [10.41, -2.04, 11.88], [5.07, -7.64, 11.84], [7.19, -8.03, 11.73], [7.54, -5.94, 11.7], [9.73, -6.26, 11.81], [10.08, -4.14, 11.94], [1.3, -4.64, 11.85], [9.39, -8.52, 11.82], [11.42, -8.83, 11.88], [11.83, -6.75, 11.93], [3.05, -7.27, 11.87], [2.66, -9.35, 11.87], [2.05, -0.47, 11.87], [3.78, -2.96, 13.94], [5.87, -3.38, 13.89], [6.23, -1.25, 13.93], [8.33, -1.67, 13.94], [5.5, -5.49, 13.89], [7.58, -5.93, 13.83], [7.94, -3.83, 13.89], [10.05, -4.22, 13.97], [10.42, -2.06, 14.0], [1.69, -2.53, 13.97], [7.22, -8.04, 13.89], [9.31, -8.47, 13.9], [9.67, -6.35, 13.89], [11.78, -6.78, 13.98], [1.33, -4.66, 13.98], [3.41, -5.09, 13.97], [11.4, -8.89, 13.97], [2.68, -9.34, 13.97], [3.05, -7.25, 13.98], [5.14, -7.64, 13.93], [2.07, -0.43, 13.97], [4.15, -0.82, 13.91], [5.87, -3.36, 16.01], [7.95, -3.82, 16.02], [8.32, -1.71, 16.05], [10.42, -2.11, 16.09], [7.59, -5.95, 16.0], [9.68, -6.38, 16.04], [10.04, -4.25, 16.05], [1.33, -4.67, 16.11], [1.7, -2.56, 16.08], [3.78, -2.96, 16.05], [9.31, -8.52, 16.01], [11.4, -8.93, 16.06], [11.77, -6.77, 16.08], [3.04, -7.22, 16.11], [3.41, -5.11, 16.09], [5.5, -5.51, 16.02], [2.68, -9.34, 16.08], [2.06, -0.4, 16.08], [5.13, -7.63, 16.05], [7.22, -8.06, 16.02], [4.15, -0.79, 16.03], [6.24, -1.26, 16.03], [3.3, -8.2, 1.21], [1.93, -5.87, 1.2], [11.4, -3.52, 1.15], [10.06, -1.18, 1.06], [6.06, -8.21, 1.07], [4.7, -5.85, 1.12], [3.35, -3.51, 1.16], [1.97, -1.16, 1.19], [8.73, -8.2, 0.99], [7.37, -5.88, 1.05], [6.02, -3.55, 1.01], [4.69, -1.21, 1.0], [11.44, -8.21, 1.03], [10.08, -5.85, 1.05], [8.73, -3.49, 1.02], [7.37, -1.15, 0.96], [4.68, -8.98, 3.26], [3.33, -6.64, 3.27], [1.96, -4.3, 3.26], [0.6, -1.96, 3.26], [7.39, -9.0, 3.19], [6.03, -6.66, 3.19], [4.68, -4.31, 3.22], [3.33, -1.96, 3.22], [10.08, -9.0, 3.18], [8.74, -6.66, 3.19], [7.39, -4.31, 3.19], [6.04, -1.97, 3.17], [12.76, -9.01, 3.24], [11.41, -6.67, 3.22], [10.06, -4.32, 3.22], [8.72, -1.97, 3.18], [3.3, -8.23, 5.39], [1.96, -5.87, 5.36], [11.43, -3.53, 5.37], [10.08, -1.2, 5.39], [6.02, -8.21, 5.35], [4.68, -5.89, 5.37], [3.31, -3.53, 5.38], [1.95, -1.18, 5.38], [8.75, -8.23, 5.3], [7.38, -5.88, 5.31], [6.04, -3.55, 5.31], [4.67, -1.21, 5.31], [11.44, -8.23, 5.38], [10.1, -5.88, 5.39], [8.73, -3.53, 5.36], [7.4, -1.18, 5.34], [4.66, -8.97, 7.55], [3.34, -6.64, 7.52], [1.99, -4.31, 7.52], [0.62, -1.99, 7.58], [7.37, -9.03, 7.36], [6.07, -6.65, 7.45], [4.65, -4.34, 7.43], [3.28, -1.97, 7.47], [10.1, -8.99, 7.52], [8.71, -6.67, 7.44], [7.44, -4.4, 7.43], [6.05, -1.99, 7.36], [12.78, -9.05, 7.59], [11.46, -6.69, 7.52], [10.07, -4.32, 7.51], [8.71, -1.99, 7.55], [3.36, -8.1, 9.67], [2.11, -5.8, 9.58], [11.52, -3.6, 9.62], [10.11, -1.4, 9.75], [6.1, -8.19, 9.55], [4.79, -5.81, 9.71], [3.37, -3.46, 9.79], [2.01, -1.07, 9.75], [8.63, -8.27, 9.46], [6.05, -3.56, 9.34], [4.7, -1.26, 9.4], [11.45, -8.36, 9.77], [8.59, -3.66, 9.73], [7.22, -1.18, 9.63], [9.99, -6.02, 9.68]], "top_of_the_easiest_route_A": [[7.96, -3.87, 18.14], [10.02, -4.31, 18.15], [10.36, -2.06, 18.19], [1.72, -2.54, 18.2], [9.64, -6.42, 18.14], [11.72, -6.84, 18.18], [1.25, -4.62, 18.24], [3.47, -5.07, 18.18], [3.83, -2.99, 18.15], [5.86, -3.33, 18.13], [11.35, -8.9, 18.15], [2.63, -9.38, 18.21], [3.11, -7.28, 18.24], [5.17, -7.6, 18.15], [5.55, -5.48, 18.12], [7.59, -5.95, 18.1], [2.13, -0.48, 18.2], [4.16, -0.77, 18.13], [7.23, -8.03, 18.11], [9.32, -8.57, 18.14], [6.25, -1.27, 18.12], [8.32, -1.77, 18.13], [4.21, -9.48, 20.6], [2.86, -7.13, 20.67], [1.54, -4.8, 20.66], [0.24, -2.45, 20.57], [6.92, -9.58, 20.25], [5.55, -7.2, 20.24], [4.14, -4.85, 20.28], [2.8, -2.48, 20.44], [9.62, -9.33, 20.28], [8.22, -7.12, 20.42], [6.9, -4.86, 20.42], [5.57, -2.59, 20.28], [12.5, -9.46, 20.39], [11.12, -7.08, 20.3], [9.69, -4.71, 20.25], [8.29, -2.31, 20.24], [1.66, -2.64, 11.83], [3.76, -3.02, 11.85], [4.08, -0.83, 11.81], [6.28, -1.25, 11.8], [3.4, -5.12, 11.87], [5.47, -5.54, 11.84], [5.86, -3.41, 11.84], [7.99, -3.81, 11.88], [8.38, -1.69, 11.86], [10.44, -2.11, 11.84], [5.1, -7.62, 11.87], [7.18, -8.09, 11.84], [7.61, -5.97, 11.74], [9.7, -6.36, 11.95], [10.11, -4.22, 11.83], [1.35, -4.7, 11.85], [9.26, -8.56, 11.75], [11.43, -8.84, 11.87], [11.84, -6.75, 11.98], [3.07, -7.3, 11.89], [2.72, -9.4, 11.88], [2.05, -0.5, 11.87], [3.77, -2.98, 13.94], [5.87, -3.4, 13.92], [6.24, -1.27, 13.92], [8.33, -1.69, 13.94], [5.5, -5.5, 13.95], [7.58, -5.95, 13.91], [7.98, -3.84, 13.92], [10.06, -4.24, 13.95], [10.43, -2.1, 13.98], [1.7, -2.56, 13.94], [7.21, -8.08, 13.94], [9.31, -8.51, 13.91], [9.67, -6.38, 13.94], [11.78, -6.8, 14.01], [1.34, -4.68, 14.0], [3.42, -5.11, 13.97], [11.4, -8.91, 13.94], [2.68, -9.37, 13.97], [3.06, -7.28, 13.99], [5.14, -7.67, 13.96], [2.06, -0.47, 13.96], [4.15, -0.85, 13.92], [5.88, -3.37, 16.01], [7.96, -3.83, 16.04], [8.33, -1.71, 16.04], [10.43, -2.13, 16.08], [7.59, -5.96, 16.03], [9.68, -6.39, 16.05], [10.05, -4.25, 16.06], [1.33, -4.68, 16.12], [1.69, -2.57, 16.07], [3.78, -2.97, 16.06], [9.31, -8.54, 16.02], [11.4, -8.94, 16.07], [11.78, -6.79, 16.09], [3.04, -7.23, 16.11], [3.41, -5.12, 16.09], [5.51, -5.52, 16.05], [2.68, -9.36, 16.08], [2.06, -0.42, 16.08], [5.13, -7.64, 16.06], [7.22, -8.08, 16.04], [4.15, -0.81, 16.04], [6.24, -1.26, 16.03], [3.3, -8.18, 1.2], [1.94, -5.84, 1.2], [11.4, -3.51, 1.15], [10.06, -1.17, 1.07], [6.05, -8.19, 1.07], [4.7, -5.84, 1.12], [3.35, -3.49, 1.14], [1.96, -1.14, 1.18], [8.73, -8.19, 0.98], [7.37, -5.86, 1.06], [6.02, -3.53, 1.01], [4.69, -1.19, 1.0], [11.44, -8.2, 1.03], [10.08, -5.84, 1.03], [8.73, -3.48, 1.02], [7.37, -1.14, 0.95], [4.67, -8.95, 3.24], [3.32, -6.61, 3.25], [1.96, -4.26, 3.25], [0.6, -1.94, 3.25], [7.4, -8.96, 3.16], [6.04, -6.62, 3.2], [4.67, -4.28, 3.19], [3.32, -1.92, 3.19], [10.08, -8.96, 3.17], [8.74, -6.63, 3.19], [7.39, -4.28, 3.19], [6.04, -1.93, 3.14], [12.76, -8.98, 3.23], [11.42, -6.65, 3.19], [10.06, -4.29, 3.21], [8.73, -1.95, 3.18], [3.31, -8.16, 5.36], [1.96, -5.82, 5.37], [11.39, -3.49, 5.38], [10.08, -1.17, 5.38], [5.99, -8.15, 5.31], [4.65, -5.82, 5.33], [3.33, -3.45, 5.33], [1.96, -1.12, 5.36], [8.74, -8.15, 5.3], [7.4, -5.84, 5.32], [5.98, -3.48, 5.26], [4.66, -1.15, 5.27], [11.45, -8.18, 5.38], [10.08, -5.88, 5.28], [8.77, -3.53, 5.39], [7.41, -1.17, 5.28], [4.65, -8.9, 7.58], [3.31, -6.53, 7.58], [2.0, -4.21, 7.44], [0.64, -1.88, 7.5], [7.32, -8.94, 7.3], [5.94, -6.62, 7.4], [4.62, -4.26, 7.44], [3.3, -1.86, 7.48], [10.14, -9.02, 7.42], [9.26, -5.53, 7.6], [7.24, -4.16, 7.37], [6.02, -1.89, 7.31], [12.82, -8.97, 7.54], [11.48, -6.64, 7.54], [10.76, -3.95, 8.76], [8.73, -1.93, 7.55], [3.31, -7.91, 9.78], [1.89, -5.53, 9.66], [10.1, -6.15, 10.0], [10.19, -1.52, 9.75], [6.15, -8.09, 9.57], [4.75, -5.68, 9.7], [3.42, -3.31, 9.75], [2.04, -0.93, 9.79], [8.72, -8.04, 9.19], [7.43, -5.87, 9.26], [5.93, -3.37, 9.35], [4.72, -1.0, 9.37], [8.41, -3.56, 9.88], [7.23, -1.2, 9.64], [11.51, -8.48, 9.73]]}, "run_times": ["search for forms and paths on the learned potential PET-MAD, 18 runs (95 to 184 atoms): 2 to 4,770 s each on 8 vCPUs (AMD EPYC, Intel Xeon).", "search for forms and paths on the learned potential PET-MAD, 2 runs (183 to 185 atoms): 9,916 to 10,447 s each on 16 vCPUs (AMD EPYC, Intel Xeon).", "force constants on the learned potential PET-MAD, from which DFT's optimiser starts, 28 runs (183 to 184 atoms): 58 to 364 s each on 8 vCPUs (AMD EPYC, Intel Xeon).", "r²SCAN relaxations of forms, paths and saddles in the DFT code, 29 runs (183 to 184 atoms): 23 to 307 s each on one H100.", "r²SCAN single point, with a search for lower electronic states, in the DFT code, 13 runs (183 to 184 atoms): 51 to 69 s each on one H100.", "PBEsol stresses of the perfect crystal, for its lattice, in the DFT code (2 atoms): 13 s on 16 vCPUs (AMD EPYC).", "PBEsol single point, with a search for lower electronic states, in the DFT code, 6 runs (183 to 184 atoms): 29 to 33 s each on one H100.", "RPBE stresses of the perfect crystal, for its lattice, in the DFT code (2 atoms): 13 s on 16 vCPUs (AMD EPYC).", "RPBE single point, with a search for lower electronic states, in the DFT code, 6 runs (183 to 184 atoms): 31 to 35 s each on one H100.", "r²SCAN single point, with a search for lower electronic states, in the DFT code (184 atoms): 46 s on one H200.", "PBEsol single point, with a search for lower electronic states, in the DFT code (184 atoms): 31 s on one H200.", "RPBE single point, with a search for lower electronic states, in the DFT code (184 atoms): 31 s on one H200.", "r²SCAN relaxations of forms, paths and saddles in the DFT code, 10 runs (95 to 96 atoms): 259 to 1,581 s each on 8 vCPUs (AMD EPYC, Intel Xeon).", "r²SCAN single point, with a search for lower electronic states, in the DFT code, 10 runs (95 to 96 atoms): 584 to 1,630 s each on 8 vCPUs (AMD EPYC, AMD EPYC 9755, Intel Xeon).", "PBEsol single point, with a search for lower electronic states, in the DFT code, 6 runs (95 to 96 atoms): 355 to 808 s each on 8 vCPUs (AMD EPYC, AMD EPYC 9755).", "RPBE single point, with a search for lower electronic states, in the DFT code, 6 runs (95 to 96 atoms): 338 to 852 s each on 8 vCPUs (AMD EPYC, AMD EPYC 9755)."]}